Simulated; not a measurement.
{"material": "Au(001) on Si₃N₄(0001) (β-silicon nitride structure)", "family": "metal films on covalent crystals", "design": {"metal": "Au(001)", "substrate": "Si3N4(0001)"}, "interface": "Au(001) on Si₃N₄(0001) (β-silicon nitride structure)", "metal_structure": "fcc", "model": "A clean film on a clean face, at 0 K. It is strained to a common cell with at least six of its atoms to a layer, and never to a smaller one or a multiple of that, even where the two lattices match, so it usually meets the face at many different sites. The work of adhesion is the work to part them, or twice the metal's surface energy if that is less. The contact angle follows from it by the Young–Dupré equation.", "method": "r²SCAN+rVV10 with PAW at 450 eV, in the DFT code. The learned potential PET-MAD searched for the face's reconstruction and the film's placing, and DFT relaxed the lowest that it found, with the ceramic's lower half held and the film's outer layers rigid. There is no dipole correction. Each material's crystal and surface energy, and an insulator's band edges, were calculated once beforehand, and aren't among this design's timed runs.", "check_against_measurements": {"summary": "This method failed its check. The work of adhesion was compared with published wetting, mostly read at second hand. Nearly all is of liquid drops, whose works were divided by 0.78, the median ratio of the liquids' measured tensions to the calculated surface energies. On 27 pairs, changes were 0.65 J/m² off, where 0.45 was allowed and predicting none gives 0.61, and the values were 0.7 J/m² too high on average, perhaps because the measured faces were oxidised. Changes of metal on one crystal were 0.44 off, against 0.70, and changes of crystal 0.92, against 0.36. The angle was not scored, and the height and the barrier are unchecked. Only six of the listed crystals were compared, and no film of Sb, Bi or a compound.", "properties": {}}, "warnings": ["To fit the cell, the film is strained by over 7% in one direction, far more than a thick film would hold. The work to part is that strained film's, while the metal's surface energy, which sets the contact angle and caps the work of adhesion, is the unstrained one."], "caution": "Some of these results are doubtful; see the notes after them.", "work_of_adhesion_J_per_m2": 1.0, "work_to_part_J_per_m2": 1.0, "work_to_part_before_sides_relax_J_per_m2": 1.54, "work_to_part_by_PET_MAD_J_per_m2": 0.49, "given_back_as_sides_relax_J_per_m2": {"film": 0.17, "ceramic": 0.37}, "contact_angle_degrees": 106, "metal_surface_energy_J_per_m2": 1.39, "ceramic_surface_energy_mean_of_both_faces_J_per_m2": 3.14, "first_layer_above_highest_ceramic_atom_angstrom": 1.94, "first_layer_to_nearest_ceramic_atom": {"Au–Si": {"least_angstrom": 2.36, "mean_angstrom": 3.17, "film_atoms": 12, "film_atoms_near_the_least": 2, "near_means_within_angstrom": 0.35}, "Au–N": {"least_angstrom": 2.15, "mean_angstrom": 2.81, "film_atoms": 12, "film_atoms_near_the_least": 4, "near_means_within_angstrom": 0.35}}, "in_the_top_angstrom_of_a_cell_of_the_bare_face": "4 N and 3 Si", "area_angstrom2": 99.9, "film_principal_strains": [0.0694, -0.0738], "angle_as_laid_between_film_shortest_in_plane_bond_and_face_shortest_repeat_degrees": 10.9, "k_mesh": [4, 2, 1], "electron_barrier_with_HSE06_edges_eV": 4.12, "ceramic_HSE06_gap_on_its_mesh_eV": 5.77, "barrier_range_over_the_middle_atoms_eV": 0.69, "barrier_definition": "The bulk's HSE06 conduction edge, lined up on the electrostatic potential at the slab's middle atoms, less the slab's r²SCAN+rVV10 Fermi level. The range is the span of those atoms' line-ups. That span is between single sites of a thin, relaxed slab, and isn't the mean's error. In 173 test designs the innermost atoms alone moved the mean by at most about 0.25 eV.", "bulk_HSE06_and_r2SCAN_edges_seconds_on_16_CPUs": 40, "structure_relaxed_by_PET_MAD": {"cell_angstrom": [[7.595, 0.0, 0.0], [-0.0, 13.155, 0.0], [0.0, 0.0, 27.636]], "elements": ["Si", "Si", "Si", "Si", "Si", "Si", "N", "N", "N", "N", "N", "N", "N", "N", "Si", "Si", "Si", "Si", "Si", "Si", "N", "N", "N", "N", "N", "N", "N", "N", "Si", "Si", "Si", "Si", "Si", "Si", "N", "N", "N", "N", "N", "N", "N", "N", "Si", "Si", "Si", "Si", "Si", "Si", "N", "N", "N", "N", "N", "N", "N", "N", "Si", "Si", "Si", "Si", "Si", "Si", "N", "N", "N", "N", "N", "N", "N", "N", "Si", "Si", "Si", "Si", "Si", "Si", "N", "N", "N", "N", "N", "N", "N", "N", "Au", "Au", "Au", "Au", "Au", "Au", "Au", "Au", "Au", "Au", "Au", "Au", "Au", "Au", "Au", "Au", "Au", "Au", "Au", "Au", "Au", "Au", "Au", "Au", "Au", "Au", "Au", "Au", "Au", "Au", "Au", "Au", "Au", "Au", "Au", "Au", "Au", "Au", "Au", "Au", "Au", "Au", "Au", "Au", "Au", "Au", "Au", "Au"], "positions_angstrom": [[5.374, 4.94, 6.086], [1.577, 11.517, 6.086], [7.376, 2.885, 6.134], [3.579, 9.463, 6.134], [3.218, 6.413, 6.392], [7.016, 12.99, 6.392], [1.299, 0.071, 6.286], [5.097, 6.649, 6.286], [6.45, 1.471, 6.015], [2.652, 8.049, 6.015], [3.501, 4.756, 5.941], [7.298, 11.334, 5.941], [6.804, 4.268, 5.5], [3.006, 10.845, 5.5], [5.332, 1.457, 7.413], [1.534, 8.035, 7.413], [3.554, 3.791, 7.425], [7.352, 10.368, 7.425], [2.172, 1.129, 7.339], [5.97, 7.707, 7.339], [1.731, 6.329, 7.454], [5.529, 12.906, 7.454], [5.205, 4.229, 7.655], [1.408, 10.807, 7.655], [1.021, 2.484, 7.339], [4.819, 9.061, 7.339], [3.681, 2.038, 7.194], [7.478, 8.616, 7.194], [6.004, 5.059, 8.875], [2.207, 11.636, 8.875], [0.212, 2.671, 8.875], [4.01, 9.248, 8.875], [1.379, 5.426, 8.875], [5.176, 12.003, 8.875], [2.391, 0.204, 8.875], [6.189, 6.781, 8.875], [6.223, 1.969, 8.875], [2.426, 8.546, 8.875], [2.779, 4.405, 8.875], [6.576, 10.982, 8.875], [0.0, 4.385, 8.875], [3.798, 10.962, 8.875], [5.399, 1.503, 10.289], [1.608, 8.085, 10.295], [3.648, 3.842, 10.33], [7.44, 10.418, 10.326], [2.364, 1.171, 10.351], [6.17, 7.753, 10.345], [1.512, 6.337, 10.377], [5.303, 12.91, 10.376], [5.21, 4.62, 10.37], [1.405, 11.196, 10.372], [1.05, 2.281, 10.309], [4.85, 8.86, 10.308], [3.802, 2.111, 10.274], [0.011, 8.695, 10.268], [6.065, 5.141, 11.821], [2.247, 11.705, 11.831], [0.242, 2.836, 11.762], [4.051, 9.412, 11.768], [1.689, 5.413, 11.865], [5.467, 11.989, 11.864], [2.013, 0.268, 11.771], [5.843, 6.857, 11.761], [6.207, 2.32, 11.522], [2.416, 8.907, 11.533], [2.822, 4.076, 11.856], [6.597, 10.641, 11.854], [0.128, 4.565, 12.032], [3.911, 11.144, 12.045], [6.029, 1.652, 13.092], [2.274, 8.194, 13.089], [3.808, 3.84, 13.372], [-0.013, 10.339, 13.363], [0.568, 0.162, 12.853], [4.408, 6.738, 12.863], [2.551, 6.494, 12.933], [6.318, 13.095, 12.921], [4.998, 5.114, 13.227], [1.133, 11.668, 13.219], [0.299, 1.868, 13.272], [4.114, 8.431, 13.266], [4.61, 2.344, 13.698], [0.826, 8.841, 13.668], [4.98, 7.641, 15.815], [7.866, 7.94, 15.573], [6.392, 10.339, 15.427], [4.251, 11.952, 15.721], [10.453, 9.511, 15.957], [8.845, 11.864, 15.851], [6.555, 13.527, 15.9], [5.085, 15.973, 15.841], [10.347, 14.26, 15.896], [8.031, 15.922, 15.665], [6.667, 5.309, 15.822], [10.249, 4.36, 15.383], [4.602, 5.281, 17.75], [8.706, 5.244, 17.709], [6.716, 7.312, 17.97], [4.836, 9.606, 17.916], [10.424, 7.423, 17.851], [8.49, 9.577, 17.935], [6.656, 11.734, 17.995], [4.744, 14.023, 18.0], [10.432, 11.799, 18.08], [8.482, 14.055, 17.956], [6.636, 16.364, 18.028], [10.444, 16.23, 17.972], [4.752, 7.476, 20.086], [8.55, 7.476, 20.086], [6.651, 9.668, 20.086], [4.752, 11.861, 20.086], [10.449, 9.668, 20.086], [8.55, 11.861, 20.086], [6.651, 14.054, 20.086], [4.752, 16.246, 20.086], [10.449, 14.054, 20.086], [8.55, 16.246, 20.086], [6.651, 5.284, 20.086], [10.449, 5.284, 20.086], [4.752, 5.284, 22.136], [8.55, 5.284, 22.136], [6.651, 7.476, 22.136], [4.752, 9.668, 22.136], [10.449, 7.476, 22.136], [8.55, 9.668, 22.136], [6.651, 11.861, 22.136], [4.752, 14.054, 22.136], [10.449, 11.861, 22.136], [8.55, 14.054, 22.136], [6.651, 16.246, 22.136], [10.449, 16.246, 22.136]]}, "structure_relaxed_by_DFT": {"cell_angstrom": [[7.595, 0.0, 0.0], [-0.0, 13.155, 0.0], [0.0, 0.0, 27.636]], "elements": ["Si", "Si", "Si", "Si", "Si", "Si", "N", "N", "N", "N", "N", "N", "N", "N", "Si", "Si", "Si", "Si", "Si", "Si", "N", "N", "N", "N", "N", "N", "N", "N", "Si", "Si", "Si", "Si", "Si", "Si", "N", "N", "N", "N", "N", "N", "N", "N", "Si", "Si", "Si", "Si", "Si", "Si", "N", "N", "N", "N", "N", "N", "N", "N", "Si", "Si", "Si", "Si", "Si", "Si", "N", "N", "N", "N", "N", "N", "N", "N", "Si", "Si", "Si", "Si", "Si", "Si", "N", "N", "N", "N", "N", "N", "N", "N", "Au", "Au", "Au", "Au", "Au", "Au", "Au", "Au", "Au", "Au", "Au", "Au", "Au", "Au", "Au", "Au", "Au", "Au", "Au", "Au", "Au", "Au", "Au", "Au", "Au", "Au", "Au", "Au", "Au", "Au", "Au", "Au", "Au", "Au", "Au", "Au", "Au", "Au", "Au", "Au", "Au", "Au", "Au", "Au", "Au", "Au", "Au", "Au"], "positions_angstrom": [[5.374, 4.94, 6.086], [1.577, 11.517, 6.086], [7.376, 2.885, 6.134], [3.579, 9.463, 6.134], [3.218, 6.413, 6.392], [7.016, 12.99, 6.392], [1.299, 0.071, 6.286], [5.097, 6.649, 6.286], [6.45, 1.471, 6.015], [2.652, 8.049, 6.015], [3.501, 4.756, 5.941], [7.298, 11.334, 5.941], [6.804, 4.268, 5.5], [3.006, 10.845, 5.5], [5.332, 1.457, 7.413], [1.534, 8.035, 7.413], [3.554, 3.791, 7.425], [7.352, 10.368, 7.425], [2.172, 1.129, 7.339], [5.97, 7.707, 7.339], [1.731, 6.329, 7.454], [5.529, 12.906, 7.454], [5.205, 4.229, 7.655], [1.408, 10.807, 7.655], [1.021, 2.484, 7.339], [4.819, 9.061, 7.339], [3.681, 2.038, 7.194], [7.478, 8.616, 7.194], [6.004, 5.059, 8.875], [2.207, 11.636, 8.875], [0.212, 2.671, 8.875], [4.01, 9.248, 8.875], [1.379, 5.426, 8.875], [5.176, 12.003, 8.875], [2.391, 0.204, 8.875], [6.189, 6.781, 8.875], [6.223, 1.969, 8.875], [2.426, 8.546, 8.875], [2.779, 4.405, 8.875], [6.576, 10.982, 8.875], [0.0, 4.385, 8.875], [3.798, 10.962, 8.875], [5.398, 1.51, 10.286], [1.611, 8.093, 10.294], [3.64, 3.842, 10.322], [7.434, 10.42, 10.321], [2.362, 1.169, 10.354], [6.173, 7.753, 10.344], [1.502, 6.344, 10.376], [5.294, 12.914, 10.377], [5.199, 4.616, 10.364], [1.396, 11.196, 10.372], [1.046, 2.271, 10.312], [4.852, 8.855, 10.308], [3.798, 2.108, 10.281], [0.012, 8.695, 10.275], [6.06, 5.125, 11.809], [2.242, 11.688, 11.83], [0.242, 2.844, 11.754], [4.064, 9.417, 11.764], [1.683, 5.417, 11.862], [5.465, 11.989, 11.864], [2.015, 0.255, 11.776], [5.855, 6.845, 11.756], [6.207, 2.331, 11.515], [2.424, 8.919, 11.528], [2.806, 4.077, 11.843], [6.59, 10.643, 11.849], [0.127, 4.568, 12.03], [3.912, 11.147, 12.051], [6.013, 1.651, 13.073], [2.286, 8.188, 13.07], [3.777, 3.83, 13.366], [-0.04, 10.306, 13.374], [0.567, 0.155, 12.846], [4.422, 6.723, 12.848], [2.562, 6.494, 12.917], [6.321, 13.1, 12.908], [4.981, 5.093, 13.192], [1.112, 11.649, 13.207], [0.29, 1.867, 13.26], [4.126, 8.415, 13.246], [4.588, 2.331, 13.676], [0.858, 8.835, 13.681], [4.929, 7.61, 15.688], [7.832, 7.855, 15.496], [6.373, 10.352, 15.418], [4.262, 12.034, 15.579], [10.491, 9.577, 15.811], [8.904, 11.935, 15.666], [6.573, 13.555, 15.792], [5.109, 16.034, 15.784], [10.369, 14.335, 15.698], [8.055, 15.936, 15.508], [6.703, 5.3, 15.649], [10.227, 4.456, 15.35], [4.543, 5.264, 17.5], [8.722, 5.294, 17.578], [6.66, 7.274, 17.841], [4.855, 9.613, 17.761], [10.43, 7.473, 17.698], [8.477, 9.571, 17.731], [6.686, 11.751, 17.854], [4.731, 14.014, 17.82], [10.432, 11.771, 17.899], [8.523, 14.036, 17.771], [6.695, 16.38, 17.888], [10.432, 16.22, 17.835], [4.758, 7.449, 19.874], [8.556, 7.449, 19.874], [6.657, 9.641, 19.874], [4.758, 11.834, 19.874], [10.454, 9.641, 19.874], [8.556, 11.834, 19.874], [6.657, 14.026, 19.874], [4.758, 16.219, 19.874], [10.454, 14.026, 19.874], [8.556, 16.219, 19.874], [6.657, 5.256, 19.874], [10.454, 5.256, 19.874], [4.758, 5.256, 21.924], [8.556, 5.256, 21.924], [6.657, 7.449, 21.924], [4.758, 9.641, 21.924], [10.454, 7.449, 21.924], [8.556, 9.641, 21.924], [6.657, 11.834, 21.924], [4.758, 14.026, 21.924], [10.454, 11.834, 21.924], [8.556, 14.026, 21.924], [6.657, 16.219, 21.924], [10.454, 16.219, 21.924]]}, "notes_on_the_results": {"warnings": ["The first layer's atoms have moved sideways against one another by 0.5 Å in rms, so that layer has turned or rearranged under the rest of the film, and the results are for that structure. In PET-MAD this placing takes 0.49 J/m² to part, against a median of 0.49 for all 16."]}, "run_times": ["search of a film's placings with PET-MAD (132 atoms): 80 s on 16 vCPUs (Intel Xeon).", "r²SCAN+rVV10 relaxation of a slab, 5 runs (48 to 132 atoms): 73 to 655 s each on 16 vCPUs (AMD EPYC, Intel Xeon).", "r²SCAN+rVV10 levels of a slab (132 atoms): 98 s on 16 vCPUs (Intel Xeon)."]}